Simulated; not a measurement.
{"formula": "C8H12NO5PS2", "space_group": "P2_1/m", "property": "effective masses", "method": {"name": "r²SCAN+rVV10 without spin–orbit coupling or phonons, as the bare bands' conductivity masses, averaged over each edge's carriers at 300 K", "program": "The DFT code and BoltzTraP2 26.3.1"}, "notes": ["A carrier's mass is the harmonic mean over directions.", "The distance to the next band is the least at one k-point, among the states within 0.1 eV of the edge.", "A density-of-states mass gives the effective density of states at 300 K, and can lie under the conductivity mass where a band isn't parabolic.", "Values are capped at 50 mₑ. A heavier mass is only rough, and the interpolation's noise can make it far too light.", "Coordinates of k are in the reciprocal axes of the conventional cell.", "The remaining notes are on the crystal's structure and ground state.", "In a crystal of molecules, the gap in r²SCAN+rVV10 was typically 35 to 45% narrower than by G₀W₀ in our tests."], "caution": "Some of these results are doubtful; see the notes after them.", "values": {"electron_mass_mₑ": 13, "electron_masses_by_direction_mₑ": {"at 7° from [10−1]": 8.0, "along b": 11, "at 27° from [101]": "over 50"}, "electron_density_of_states_mass_mₑ": 9.3, "effective_density_of_conduction_states_at_300_K_per_cm3": 7.1e+20, "conduction_bottom_at": "zone-boundary point k = (0.5, 0, 0)", "distance_to_the_next_conduction_band_eV": 0.0, "hole_mass_mₑ": 11, "hole_masses_by_direction_mₑ": {"along a": 5.8, "along b": 9.3, "normal to the ab plane": "over 50"}, "hole_density_of_states_mass_mₑ": 12, "effective_density_of_valence_states_at_300_K_per_cm3": 1e+21, "valence_top_at": "Γ", "distance_to_the_next_valence_band_eV": 0.0}, "structure": {"cell": {"a": 6.434, "b": 8.425, "c": 11.624, "beta": 107.83}, "sites": [["C", "2e", 0.0933, 0.25, 0.2908], ["C", "2e", 0.2329, 0.25, 0.0905], ["C", "4f", 0.1241, 0.1059, 0.2405], ["C", "4f", 0.195, 0.106, 0.1392], ["C", "4f", 0.3321, 0.0494, 0.6517], ["H", "4f", 0.0941, -0.0041, 0.2808], ["H", "4f", 0.1718, 0.1047, 0.6323], ["H", "4f", 0.2221, -0.0049, 0.0987], ["H", "4f", 0.3297, 0.6487, 0.9235], ["H", "4f", 0.4501, 0.1128, 0.7241], ["H", "4f", 0.384, 0.0464, 0.571], ["P", "2e", 0.7807, 0.25, 0.39], ["O", "2e", 0.0343, 0.25, 0.3968], ["O", "4f", 0.2919, 0.102, 0.9071], ["O", "4f", 0.3259, 0.6095, 0.697], ["N", "2e", 0.6139, 0.25, 0.0292], ["S", "2e", 0.3489, 0.25, 0.9713], ["S", "2e", 0.7529, 0.25, 0.5496]], "relaxed_in": "r²SCAN+rVV10", "starting_structure": "a measured one from the Crystallography Open Database"}, "ground_state": {"method": "r²SCAN+rVV10", "program": "dft", "energy_above_hull_meV_per_atom": 250, "magnetic_order": "none"}, "notes_on_the_results": {"notes": ["Electrons, whose edge lies at the zone-boundary point k = (0.5, 0, 0): 7.98 mₑ at 7° from [10−1], 11.3 along b and 55 at 27° from [101], with a harmonic mean of 13.0. Their density-of-states mass, with all bands and valleys, is 9.28 mₑ. At the edge's own wavevector, the next band lies 0.12 eV higher. Among the states within 0.1 eV of the edge, that vertical distance falls to zero.", "Holes, whose edge lies at Γ: 5.76 mₑ along a, 9.35 along b and 350 normal to the ab plane, with a harmonic mean of 10.6. Their density-of-states mass, with all bands and valleys, is 11.6 mₑ. At the edge's own wavevector, the next band lies 0.16 eV lower. Among the states within 0.1 eV of the edge, that vertical distance falls to zero.", "A check of the slopes at some points suggests that the interpolation makes the electrons about 11% too heavy.", "The remaining notes are on the crystal's structure and ground state.", "Its volume ends 8% smaller than in the measured structure from which it began. The calculation leaves out thermal and zero-point expansion."], "on_the_method": {"known_error": "We have no test on crystals of molecules or on bands as narrow as its electrons' and holes', whose masses depend strongly on the functional, and whose real carriers often hop as small polarons."}}, "run_times": {"this_property": ["r²SCAN+rVV10 single point with band energies, 6 runs (58 atoms, 16 k-points): from 6 s (bands at 1 k-point) to 55 s (bands at 320 k-points) on 16 vCPUs (AMD EPYC), summing to 3.0 min.", "BoltzTraP2, band interpolation and Boltzmann transport (58 atoms, 11 bands, 335 irreducible k-points): 6 s on 4 vCPUs (AMD EPYC).", "Together these used 49 vCPU-minutes."]}}